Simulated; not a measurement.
{"formula": "Li2ZrF6", "space_group": "P-31m", "property": "relaxed structure and ground state", "method": {"name": "vdW-DF-cx", "program": "VASP 6.6.1", "in_general": "The crystal is relaxed with density functional theory in VASP, a plane-wave PAW code, using vdW-DF-cx, a nonlocal van der Waals functional, with spin. DFT starts from a learned potential's guess (PET-MAD or PET-OMat) where that lies near the starting structure, and from the starting structure too where the guess goes far. A few collinear magnetic orders are tried wherever a moment survives, and the relaxation keeps the starting symmetry unless such an order lowers it. All this is at 0 K, for perfectly ordered crystals, without zero-point energy, spin–orbit coupling or a Hubbard U. VASP gives the energies, forces and stresses, and our own optimiser moves the atoms and the cell, with the stress corrected for the finite cutoff."}, "values": {"volume_Å3_per_atom": 11.28, "density_g_per_cm3": 3.58, "formation_energy_eV_per_atom": -3.488, "band_gap_eV": 6.86, "least_direct_gap_eV": 6.95, "magnetic_order": "none"}, "structure": {"cell": {"a": 5.011, "c": 4.667}, "sites": [["Li", "2c", "1/3", "2/3", 0], ["Zr", "1b", 0, 0, 0.5], ["F", "6k", 0.3274, 0, 0.2451]], "relaxed_in": "vdW-DF-cx", "starting_structure": "a measured one from the Crystallography Open Database", "before_relaxation": {"space_group": "P-31m", "cell": {"a": 4.973, "c": 4.658}, "sites": [["Li", "2c", "1/3", "2/3", 0], ["Zr", "1b", 0, 0, 0.5], ["F", "6k", 0.3276, 0, 0.245]]}}, "measured": ["Measured at an unlisted temperature: a = 4.973 Å and c = 4.658 Å (Brunton, Acta Crystallographica B 29, 2294, 1973; COD 2106851). The relaxed volume is 1.7% larger. In the measured cell, the relaxed fractional coordinates put every atom within 0.01 Å of its measured place."], "notes_on_the_results": {"notes": ["Relaxed Li₂ZrF₆: space group P-31m, 9 atoms in the primitive cell, 11.28 Å³ per atom, 3.58 g/cm³", "Neighbours: Li has 6 F at 2.04 Å [LiF₆ octahedron]. Zr has 6 F at 2.03 Å [ZrF₆ octahedron]. F has 1 Zr at 2.03 Å and 2 Li at 2.04 Å. The shortest Li–Li distance is 2.89 Å and Li–Zr 3.72 Å.", "Formation energy: −3.488 eV per atom, from bcc Li (space group Im-3m), hcp Zr (space group P6_3/mmc) and F₂ molecules.", "Magnetism: no moments survive from a start with parallel spins.", "Band gap (vdW-DF-cx): 6.86 eV, indirect, from Γ to M. The least direct gap is 6.95 eV, at a point near k = (0.45, 0, 0). Here k is in the reciprocal axes of the conventional cell."]}, "run_times": {"this_calculation": ["VASP, vdW-DF-cx single point, 2 runs (9 atoms): 43 s (4×4×4 k-mesh, spin-polarised, light settings) and 48 s (252 k-points) on 16 vCPUs (AMD EPYC).", "The learned potential PET-OMat, finite-difference Hessian to precondition DFT's relaxation (9 atoms): 10 s on 4 vCPUs (AMD EPYC).", "VASP, vdW-DF-cx relaxation (9 atoms, 4×4×4 k-mesh, 3 steps): 63 s on 16 vCPUs (AMD EPYC).", "VASP, vdW-DF-cx single point with band energies, 2 runs (9 atoms, 96 k-points): 27 s (bands at 11 k-points) and 57 s (bands at 104 k-points) on 16 vCPUs (AMD EPYC).", "Together these used 64 vCPU-minutes."]}}